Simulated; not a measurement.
{"material": "amorphous Ta₂Zr₂O₉ on Ge₇Sn", "family": "amorphous insulators on silicon, germanium and other cubic channels", "design": {"channel": "Ge7Sn", "host": "Ta", "guest": "Zr", "share": 0.5, "nitrogen": 0}, "what": "one cell of amorphous Ta₂Zr₂O₉", "formula": "Ta16Zr16O72", "method": "Quenched from the melt with the learned potential PET-MAD, which also gave the vibrations, and relaxed with its cell in r²SCAN (our DFT code). The gap with vibrations is from one snapshot, so its difference from the gap at rest is noisy. A gap is at Γ. It passes over one filled level for every 20 anions, and up to as many empty ones that are spread over fewer than ten atoms. The optical permittivity is from r²SCAN in VASP.", "check_against_measurements": {"summary": "This method failed its check, against internal photoemission from one group on 12 channels and photoemission from seven groups on silicon. Between channels, a change in the insulator's conduction edge over the channel's valence edge was 0.68 eV off (root mean square), where 0.5 was allowed and predicting no change gives 0.70. A change of insulator was 0.69 eV off for electrons, against 0.64, and 0.87 for holes, against 0.92. Without silica, both were about twice as far off as predicting no change. Against internal photoemission, the conduction edges of insulators other than silica lay 0.5 eV too low on silicon, on average, and 0.5 eV too high on germanium. Barriers for holes were 0.7 eV too high on average, and Al₂O₃'s and HfO₂'s on silicon 0.9 to 2.3 eV too high. Nine of the alloy channels weren't compared, SiGe among them. The channel's gap, which the barrier for electrons subtracts, is unchecked, as are the density, the permittivity and the bonds.", "properties": {}}, "caveats": ["By our own rule, a cell is partly crystallised if its cations' strongest Bragg peak is over half a perfect crystal's. Glassy ones have 0.15 to 0.4 of it, and some lie between.", "The hybrid's gaps of these glasses can miss those of real films by about 2 eV either way. Silica's is 9.9 eV against a measured 8.9 (Afanas'ev and Stesmans, 2000)."], "quench_ps": 13.8, "partly_crystallised": false, "density_g_cm3": 6.219, "optical_permittivity_zz": 4.044, "gap_ev": {"r2scan": 3.992, "hse06": 5.041, "dielectric_dependent_pbe0": 5.783, "dielectric_dependent_pbe0_with_vibrations": 5.753}, "cations": {"Ta": {"anions_around": 5.688, "median_bond_angstrom": 1.96}, "Zr": {"anions_around": 6.312, "median_bond_angstrom": 2.133}}, "largest_force_left_ev_angstrom": 0.055, "structure_from_learned_potential": {"lattice_angstrom": [[11.497, 0.0, 0.0], [0.0, 11.497, 0.0], [0.0, 0.0, 11.497]], "sites_fractional": [["Ta", 0.7879, 0.8279, 0.0257], ["O", 0.6045, 0.0755, 0.6752], ["O", 0.7157, 0.583, 0.7105], ["Ta", 0.5409, 0.0952, 0.8346], ["O", 0.5408, 0.0033, 0.4242], ["O", 0.6305, 0.5713, 0.9405], ["O", 0.8356, 0.773, 0.8597], ["O", 0.2183, 0.2871, 0.2861], ["O", 0.9256, 0.9241, 0.9931], ["O", 0.2536, 0.0481, 0.038], ["O", 0.1035, 0.5363, 0.6529], ["O", 0.6037, 0.5198, 0.4463], ["O", 0.0744, 0.344, 0.8439], ["O", 0.807, 0.6153, 0.3767], ["Zr", 0.6772, 0.9887, 0.2788], ["Ta", 0.4092, 0.1021, 0.4159], ["O", 0.9568, 0.8986, 0.2319], ["O", 0.659, 0.3137, 0.3345], ["Ta", 0.177, 0.7155, 0.9332], ["Zr", 0.0593, 0.7699, 0.26], ["O", 0.3592, 0.4612, 0.4191], ["Ta", 0.3807, 0.7598, 0.6893], ["Zr", 0.1856, 0.467, 0.7811], ["O", 0.4554, 0.6209, 0.1125], ["O", 0.0771, 0.4651, 0.4104], ["O", 0.9047, 0.4558, 0.9936], ["O", 0.2095, 0.5242, 0.2012], ["Zr", 0.4421, 0.6071, 0.9417], ["O", 0.2565, 0.7209, 0.5928], ["O", 0.8607, 0.2241, 0.0902], ["O", 0.8077, 0.9653, 0.6403], ["O", 0.6993, 0.0495, 0.8709], ["Zr", 0.0804, 0.7039, 0.6098], ["Ta", 0.3831, 0.7437, 0.1934], ["O", 0.4662, 0.697, 0.3294], ["O", 0.4561, 0.003, 0.9478], ["O", 0.9806, 0.0723, 0.4726], ["O", 0.997, 0.601, 0.2525], ["Zr", 0.4252, 0.0508, 0.124], ["Ta", 0.6754, 0.7085, 0.8166], ["O", 0.8252, 0.6844, 0.0877], ["Ta", 0.8021, 0.1052, 0.7474], ["Zr", 0.9492, 0.2354, 0.5118], ["Zr", 0.1736, 0.196, 0.1306], ["O", 0.3205, 0.7463, 0.011], ["O", 0.8513, 0.4421, 0.2081], ["Ta", 0.6327, 0.6723, 0.3375], ["O", 0.9046, 0.31, 0.3527], ["O", 0.5034, 0.6798, 0.7812], ["Zr", 0.9314, 0.0529, 0.1292], ["Zr", 0.7416, 0.521, 0.07], ["Ta", 0.9162, 0.4881, 0.3583], ["Zr", 0.0494, 0.521, 0.093], ["O", 0.2338, 0.7809, 0.2496], ["O", 0.6398, 0.7977, 0.9618], ["O", 0.0842, 0.349, 0.091], ["O", 0.3072, 0.0964, 0.5384], ["O", 0.753, 0.9613, 0.1194], ["O", 0.804, 0.1184, 0.2706], ["O", 0.0733, 0.7189, 0.7954], ["O", 0.669, 0.7299, 0.503], ["O", 0.0973, 0.2568, 0.5895], ["O", 0.4706, 0.4044, 0.219], ["O", 0.294, 0.6284, 0.8176], ["O", 0.0683, 0.1035, 0.2208], ["O", 0.6718, 0.3538, 0.1005], ["O", 0.0405, 0.1505, 0.0028], ["Zr", 0.2357, 0.1947, 0.6714], ["O", 0.3787, 0.105, 0.7736], ["O", 0.9446, 0.0484, 0.7899], ["O", 0.8195, 0.2091, 0.6183], ["O", 0.6563, 0.8293, 0.7195], ["O", 0.8581, 0.4593, 0.5175], ["O", 0.1435, 0.8883, 0.9104], ["O", 0.1672, 0.0915, 0.7974], ["O", 0.8948, 0.6903, 0.5931], ["O", 0.4717, 0.8466, 0.5936], ["O", 0.4627, 0.2526, 0.4328], ["O", 0.6544, 0.5712, 0.2122], ["O", 0.3308, 0.0698, 0.2796], ["O", 0.3681, 0.2239, 0.092], ["O", 0.5476, 0.2354, 0.9076], ["Ta", 0.2745, 0.0058, 0.8796], ["Zr", 0.9837, 0.8817, 0.8218], ["O", 0.4068, 0.4425, 0.9504], ["O", 0.0384, 0.7813, 0.4377], ["O", 0.2923, 0.3472, 0.7183], ["O", 0.1459, 0.5446, 0.9477], ["Ta", 0.7792, 0.2807, 0.2275], ["O", 0.5663, 0.1071, 0.2017], ["Ta", 0.5167, 0.4004, 0.3709], ["Ta", 0.961, 0.2918, 0.9505], ["Zr", 0.492, 0.335, 0.0524], ["Ta", 0.7698, 0.6006, 0.5558], ["O", 0.6682, 0.8105, 0.2652], ["O", 0.845, 0.242, 0.8493], ["O", 0.0825, 0.7105, 0.0699], ["O", 0.7589, 0.9402, 0.4332], ["Ta", 0.2222, 0.4372, 0.334], ["O", 0.0269, 0.8769, 0.6468], ["O", 0.4576, 0.8833, 0.1701], ["Zr", 0.9253, 0.9189, 0.5025], ["Zr", 0.6393, 0.9254, 0.571], ["O", 0.3269, 0.8705, 0.7903]]}, "structure_after_r2scan": {"lattice_angstrom": [[11.349, 0.226, -0.321], [0.226, 11.608, -0.204], [-0.321, -0.204, 11.178]], "sites_fractional": [["Ta", 0.8, 0.8283, 0.0639], ["O", 0.6434, 0.0799, 0.661], ["O", 0.6947, 0.6327, 0.7106], ["Ta", 0.5563, 0.0594, 0.832], ["O", 0.5468, 0.9992, 0.4178], ["O", 0.6202, 0.594, 0.9332], ["O", 0.8101, 0.7751, 0.8739], ["O", 0.2134, 0.2954, 0.3146], ["O", 0.9159, 0.9216, 0.9943], ["O", 0.2504, 0.0393, 0.0511], ["O", 0.0939, 0.5183, 0.6757], ["O", 0.6101, 0.5461, 0.4473], ["O", 0.0864, 0.3246, 0.8556], ["O", 0.8079, 0.6236, 0.3762], ["Zr", 0.6838, 0.0028, 0.2856], ["Ta", 0.4327, 0.122, 0.3896], ["O", 0.9285, 0.8722, 0.2096], ["O", 0.6729, 0.3374, 0.3381], ["Ta", 0.159, 0.7052, 0.9371], ["Zr", 0.0577, 0.7633, 0.264], ["O", 0.3707, 0.4796, 0.4347], ["Ta", 0.3765, 0.7674, 0.6598], ["Zr", 0.1917, 0.4465, 0.7969], ["O", 0.4194, 0.6296, 0.1062], ["O", 0.0832, 0.4911, 0.4394], ["O", 0.899, 0.4435, 0.986], ["O", 0.2029, 0.5187, 0.2179], ["Zr", 0.4323, 0.6024, 0.935], ["O", 0.2557, 0.6891, 0.5776], ["O", 0.8524, 0.2239, 0.0835], ["O", 0.8136, 0.9212, 0.6672], ["O", 0.72, 0.079, 0.8689], ["Zr", 0.0814, 0.6782, 0.6172], ["Ta", 0.3752, 0.7746, 0.1811], ["O", 0.4787, 0.7291, 0.3147], ["O", 0.4321, 0.9809, 0.9245], ["O", 0.01, 0.9928, 0.4397], ["O", 0.9962, 0.599, 0.2597], ["Zr", 0.4299, 0.0701, 0.0971], ["Ta", 0.6472, 0.7443, 0.8398], ["O", 0.8349, 0.6668, 0.0829], ["Ta", 0.8166, 0.1121, 0.7291], ["Zr", 0.9869, 0.1616, 0.4487], ["Zr", 0.1756, 0.19, 0.1555], ["O", 0.3043, 0.784, 0.9973], ["O", 0.8513, 0.4488, 0.2089], ["Ta", 0.6435, 0.6912, 0.3207], ["O", 0.9214, 0.3183, 0.3548], ["O", 0.4787, 0.6961, 0.782], ["Zr", 0.9222, 0.0601, 0.1257], ["Zr", 0.7404, 0.5207, 0.0586], ["Ta", 0.9208, 0.4915, 0.3734], ["Zr", 0.04, 0.5147, 0.1005], ["O", 0.2315, 0.7993, 0.2524], ["O", 0.6372, 0.8099, 0.9984], ["O", 0.078, 0.3413, 0.1031], ["O", 0.3429, 0.0984, 0.5162], ["O", 0.7459, 0.988, 0.1171], ["O", 0.8122, 0.1319, 0.2842], ["O", 0.0423, 0.7029, 0.8086], ["O", 0.6774, 0.7545, 0.495], ["O", 0.12, 0.2007, 0.554], ["O", 0.4679, 0.4105, 0.2214], ["O", 0.2745, 0.6183, 0.8292], ["O", 0.0494, 0.1176, 0.2483], ["O", 0.6672, 0.3609, 0.0958], ["O", 0.0397, 0.14, 0.014], ["Zr", 0.2689, 0.1771, 0.6618], ["O", 0.4421, 0.1383, 0.7441], ["O", 0.955, 0.044, 0.7938], ["O", 0.8656, 0.1542, 0.5759], ["O", 0.595, 0.8894, 0.7675], ["O", 0.8494, 0.4737, 0.5249], ["O", 0.12, 0.8783, 0.9047], ["O", 0.2108, 0.0918, 0.8037], ["O", 0.893, 0.6956, 0.6], ["O", 0.4688, 0.8427, 0.5642], ["O", 0.4837, 0.2712, 0.4377], ["O", 0.6458, 0.5826, 0.1967], ["O", 0.3243, 0.0962, 0.261], ["O", 0.3445, 0.2395, 0.0915], ["O", 0.5342, 0.1648, 0.9824], ["Ta", 0.2556, 0.9685, 0.8935], ["Zr", 0.9469, 0.8722, 0.8076], ["O", 0.4178, 0.434, 0.9342], ["O", 0.0344, 0.7504, 0.4413], ["O", 0.2906, 0.3387, 0.7028], ["O", 0.1435, 0.5343, 0.9628], ["Ta", 0.7855, 0.293, 0.2287], ["O", 0.551, 0.1233, 0.2352], ["Ta", 0.5233, 0.4165, 0.3773], ["Ta", 0.9659, 0.2832, 0.9488], ["Zr", 0.4856, 0.3266, 0.0553], ["Ta", 0.7578, 0.6128, 0.5597], ["O", 0.6968, 0.818, 0.2415], ["O", 0.8525, 0.2531, 0.8209], ["O", 0.0779, 0.704, 0.0809], ["O", 0.7625, 0.953, 0.4429], ["Ta", 0.2237, 0.4469, 0.3585], ["O", 0.0439, 0.8559, 0.6551], ["O", 0.4571, 0.9066, 0.1624], ["Zr", 0.9224, 0.8808, 0.5142], ["Zr", 0.6345, 0.9263, 0.571], ["O", 0.299, 0.8784, 0.7458]]}, "run_times": ["r²SCAN and HSE06 on the channel's crystal in our DFT code (8 atoms): 55 s on 16 vCPUs (Intel Xeon).", "melt, quench and vibrations of the glass with PET-MAD, 6 runs (104 atoms): 978 to 2,252 s each on 4 vCPUs (AMD EPYC, Intel Xeon).", "r²SCAN relaxation of the glass in our DFT code, 6 runs (104 atoms): 138 to 628 s each on 16 vCPUs (AMD EPYC, Intel Xeon).", "levels of the glass in our DFT code, once with HSE06 and twice with dielectric-dependent PBE0, 6 runs (104 atoms): 210 to 450 s each on 16 vCPUs (AMD EPYC).", "melt and quench of the insulator on the channel with PET-MAD, 10 runs (234 atoms): 643 to 1,625 s each on 16 vCPUs (AMD EPYC, Intel Xeon).", "r²SCAN relaxation of the stack in our DFT code, 10 runs (234 atoms): 294 to 571 s each on 16 vCPUs (AMD EPYC, Intel Xeon)."]}